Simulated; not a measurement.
{"formula": "BiSbO4", "space_group": "C2/c", "property": "a first look at the phonon spectrum and its stability", "method": {"name": "harmonic phonons in a learned potential, starting from the crystal as relaxed in r²SCAN", "program": "the learned potential PET-MAD", "settings": {"potential": "PET-MAD"}, "run_in": "PET-MAD", "by_quantity": ["standard entropy: PET-MAD, harmonic, on a structure that the potential relaxed and DFT didn't, at 298 K", "heat capacity: PET-MAD, harmonic, at constant volume, on a structure that the potential relaxed and DFT didn't, at 298 K", "highest phonon at Γ without LO–TO splitting: PET-MAD, harmonic, on a structure that the potential relaxed and DFT didn't"], "in_general": "The potential, and not DFT, relaxes the crystal. Force constants come from moving each atom in a supercell. A potential has no electric fields or spins, so the LO–TO splitting is missing. In PET-MAD, 14 of 217 non-magnetic crystals known at room temperature have imaginary modes, and nine in ten of the stable ones' entropies lie within 8% of measured ones (CRC Handbook; Robie and Hemingway, 1995). The potential gives the forces, and no DFT is run. Our own scripts relax the crystal, and find the force constants and frequencies at the calculated wavevectors. phonopy interpolates, and the scripts sum over its modes."}, "notes": ["Harmonic phonons in the learned potential PET-MAD, which learned r²SCAN, from moving each atom in a supercell at least 9 Å across. The potential itself relaxed the crystal, to 13.11 Å³ per atom, and every value here is for that structure, which DFT didn't relax. The potential has no electric fields, so a polar insulator's LO–TO splitting is missing, and the top of its spectrum may be too low.", "Dispersion: every mode's frequency in cm⁻¹ along three lines from Γ, in the reciprocal axes of the conventional cell, up to the wave that doubles the primitive cell. A point with * is interpolated. On a superlattice under 10 Å across, a low mode with * can be off by half or more, as one was in HfVGe."], "caution": "Some of these results are doubtful; see the notes after them.", "values": {"has_no_imaginary_phonon_by_a_learned_potential": true, "lowest_optical_phonon_at_Γ_(negative_if_imaginary)_by_a_learned_potential_in_cm⁻¹": 59, "highest_phonon_at_Γ_without_the_LO_shift_by_a_learned_potential_in_cm⁻¹": 762, "lowest_phonon_among_the_waves_that_double_the_cell_(negative_if_imaginary)_by_a_learned_potential_in_cm⁻¹": 35, "most_imaginary_phonon_(negative_or_0_if_there_is_none)_by_a_learned_potential_in_cm⁻¹": 0, "top_of_the_phonon_spectrum_by_a_learned_potential_in_cm⁻¹": 771, "mean_phonon_frequency_by_a_learned_potential_in_cm⁻¹": 346, "ratio_of_the_lowest_phonon_gap's_upper_edge_to_its_lower_(1_if_there_is_no_gap)_by_a_learned_potential": 1.02, "zero-point_energy_by_a_learned_potential_in_meV_per_atom": 64.4, "vibrational_entropy_at_298_K_by_a_learned_potential_in_J/(K·mol_of_atoms)": 21.3, "harmonic_heat_capacity_at_298_K_by_a_learned_potential_in_J/(K·mol_of_atoms)": 19.2}, "structure": {"cell": {"a": 12.056, "b": 4.917, "c": 5.507, "beta": 104.96}, "sites": [["Bi", "4e", 0, 0.2379, 0.25], ["Sb", "4c", 0.25, 0.25, 0], ["O", "8f", 0.0963, 0.0921, 0.9614], ["O", "8f", 0.1879, 0.4599, 0.6828]], "relaxed_in": "r²SCAN", "starting_structure": "a measured one from the Crystallography Open Database"}, "notes_on_the_results": {"notes": ["Stability: no mode is imaginary at the wavevectors that were calculated. Between them the interpolation dips to 23i cm⁻¹ in a few modes, which is probably its own error.", "At Γ the optical modes are at 59, 76, 121, 136, 139, 155, 160, 195, 208, 223, 249, 251, 258, 269, 279, 314, 329, 373, 394, 396, 411, 416, 443, 463, 507, 564, 591, 614, 628, 658, 694, 720 and 762 cm⁻¹. The whole spectrum's top is 771 cm⁻¹.", "On the zone's boundary, where a wave doubles the cell, the lowest mode at each point is 35 cm⁻¹ at q = (1, 0, 0), 52 cm⁻¹ at q = (1/2, 1/2, 1/2), 57 cm⁻¹ at q = (0, 0, 1/2), 64 cm⁻¹ at q = (1/2, 1/2, 0) and 75 cm⁻¹ at q = (1, 0, 1/2). The softest has 88% of its kinetic energy on Bi and 12% on O, and moves the atoms mostly along c. Bi moves furthest. Here q is in the reciprocal axes of the conventional cell.", "Branches, with each element's share of their kinetic energy: 20 from 0 to 341 cm⁻¹ (45% O, 30% Bi, 26% Sb); 8 from 347 to 524 cm⁻¹ (92% O); 8 from 554 to 771 cm⁻¹ (97% O). The widest gap between them spans 30 cm⁻¹. The lowest gap runs from 341 to 347 cm⁻¹, and the frequency of its upper edge is 1.02 times that of its lower edge.", "The mean frequency is 346 cm⁻¹. By element it is 108 for Bi, 235 for Sb and 434 for O. At 298 K the root-mean-square displacement along one axis, averaged over all directions, is 0.108 Å for Bi, 0.078 Å for Sb and 0.103 Å for O. No displacement here counts as a value, and each may be far off, since they rest on the longest waves, which the interpolation makes too soft.", "The zero-point energy is 64.4 meV per atom, and the vibrational free energy, with it, is 33 meV per atom at 298 K, −59 at 600 K and −237 at 1000 K. At 298 K the entropy is 21.3 and the heat capacity at constant volume 19.2 J/(K·mol of atoms), which is 77% of 3R. These leave out anharmonicity, thermal expansion and any part of the electrons or spins.", "Along (ζ, 0, 0), ζ = 0: 0 (×3), 59, 76, 121, 136, 139, 155, 160, 195, 208, 223, 250, 251, 258, 269, 279, 314, 329, 373, 394, 396, 411, 416, 443, 463, 507, 564, 591, 614, 628, 658, 694, 720, 762; ζ = 1/2*: 20, 25, 67, 75, 82, 115, 128, 129, 152, 184, 195, 201, 240, 241, 257, 270, 272, 284, 304, 315, 359, 393, 407, 417, 433, 464, 478, 500, 563, 588, 632, 632, 668, 701, 741, 759; ζ = 1: 35, 36, 78, 84, 100, 116, 120, 124, 145, 182, 198, 200, 233, 246, 274, 276, 280, 283, 290, 302, 347, 393, 427, 427, 431, 459, 493, 518, 562, 588, 634, 643, 700, 708, 754, 756.", "Along (0, ζ, 0), ζ = 0: as above; ζ = 1/2*: 56, 66, 74, 89, 122, 130, 138, 144, 155, 173, 198, 211, 220, 234, 253, 265, 266, 296, 314, 327, 364, 398, 399, 430, 432, 441, 463, 500, 574, 600, 602, 646, 666, 694, 753, 765; ζ = 1: 35, 36, 78, 84, 100, 116, 120, 124, 145, 182, 198, 200, 233, 246, 274, 276, 280, 283, 290, 302, 347, 393, 427, 427, 431, 459, 493, 518, 562, 588, 634, 643, 700, 708, 754, 756.", "Along (0, 0, ζ), ζ = 0: as above; ζ = 1/4*: 33, 43, 63, 63, 118, 132, 137, 138, 157, 173, 196, 212, 227, 237, 247, 268, 282, 284, 314, 323, 390, 393, 407, 416, 438, 447, 450, 522, 581, 590, 632, 643, 655, 684, 727, 769; ζ = 1/2: 57 (×2), 79 (×2), 131 (×2), 158 (×2), 167 (×2), 189 (×2), 228 (×2), 274 (×2), 283 (×2), 317 (×2), 390 (×2), 416 (×2), 442 (×2), 510 (×2), 596 (×2), 651 (×2), 664 (×2), 757 (×2)."], "on_the_method": {"caveats": ["Stability: no mode is imaginary at the wavevectors that were calculated. Between them the interpolation dips to 23i cm⁻¹ in a few modes, which is probably its own error."]}}, "run_times": {"this_calculation": ["The learned potential PET-MAD, relaxation, and finite-displacement phonons in a supercell (96 atoms, 72 displacements): 60 s on 4 vCPUs (AMD EPYC).", "phonopy, phonon spectrum and thermal properties from given force constants (12 atoms): 3 s on 4 vCPUs (AMD EPYC).", "phonopy, phonon dispersion from given force constants (12 atoms): 3 s on 4 vCPUs (AMD EPYC).", "Together these used 4.4 vCPU-minutes."]}}